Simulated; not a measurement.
{"material": "amorphous InGaZnO₄", "defect": "Pd in place of In", "method": "These results are calculated by density functional theory, in the hybrid HSE06 unless a key names another functional. The film is modelled by 6 periodic cells, with no surface, which were chosen from 8 for a low energy and a wide gap. First the learned potential PET-MAD-S 1.6 quenched them from the melt at about 60 K/ps, with springs to keep hot anions from pairing. r²SCAN then aged each by keeping whichever of over 100 local disturbances lowered it, and r²SCAN+rVV10 relaxed it to zero stress. Plain r²SCAN then relaxed its atoms once more. Each site is a random In atom of a cell. The film only relaxes about the defect, and isn't melted or annealed with it, so an impurity that was there during growth may be bonded otherwise. Our plane-wave PAW DFT code relaxed each charge at fixed volume and spin, first in r²SCAN (500 eV) from distorted starts and from the neighbouring charges' structures, and then in HSE06 (450 eV) from the best of those, at the k-point (¼, ¼, ¼), with Γ too for the band edges. Spin–orbit coupling and zero-point motion are left out. Charged cells have Kumagai and Oba's correction, and vertical levels that of Gake et al., both in our own code, with the film's dielectric constants from perturbation theory in r²SCAN, at Γ in one to three of its cells.", "known_error": "In our tests, mostly on vacancies, H and main-group guests in oxides and nitrides, a site's thermodynamic level in HSE06 moved by 0.05 eV in VASP at the same structures (root mean square), by 0.2 in a cell four times as large, and by 0.2 with 60% more starts, which moved a mean of six sites by 0.1. Most hardly moved, and a few by 1 eV or more. Those starts moved HSE06's vertical levels by 0.4 eV, and formation energies in both HSE06 and r²SCAN by 0.2, apart from two sites in Si₃N₄. Where we compared them, HSE06's gaps of such cells lay from about 1.5 eV under measured ones (SiO₂ and AlN) to about 1 over (Nb₂O₅), so whether a level near an edge is in a real film's gap isn't settled.", "check_against_measurements": "In HSE06, eleven vertical levels in amorphous oxides were 0.9 eV from measured absorption, photoemission and detrapping energies (root mean square), which misses our bar of 0.6, though an absorption also has the attraction that these leave out. The error in a change was 1.2 eV, against 2.1 for predicting none. HSE06's thermodynamic levels in two silicate glasses failed against redox potentials in melts: under 80% of pairs were in order, and changes were worse than predicting none. A melt compensates each charge and these cells don't, and the errors follow the defect's charge, by about 1 eV for each unit.", "definitions": "A level is the Fermi level at which two relaxed charges are equal in energy, whatever barrier lies between them. A vertical level keeps the atoms of its first charge, and has no attraction between electron and hole. Each method's edges are its own highest filled and lowest empty levels of the same cell with nothing added. They can be tail states, and they and the film's own traps can lie on the miscoordinated atoms that a fast quench leaves. U is the level at which a charge gains an electron less that at which it loses one. It is given only at sites where every carrier is on or beside the defect, and the spin on the Pd changes in both steps with no bond between anions made or broken, so its mean needn't be the difference of the mean levels. A carrier counts as spread if under about half of it lies in a sphere of 15 atoms' volume. So small a cell can't hold a shallow, hydrogen-like state. A state with no unpaired electron is spin-restricted. Each method has its own state of each charge, which is the lowest that it found, except that one with a spread carrier has to be 0.7 eV lower to count, and one with a carrier trapped elsewhere 0.5 eV. Charges that weren't tried can be lower, as the film itself can trap further carriers. A bond is any contact within 0.45 Å of the covalent radii's sum that no third atom bridges at over 80°. Formation energies have the Fermi level at the method's own valence edge, and exchange atoms with fcc Pd and tetragonal In. They leave out what the glass itself gained, where undoing the defect shows a gain. If the Pd held all the change, its formal valence would be the charge plus 3. An atom's spin or share is that in its Voronoi cell.", "charges_tried": ["+1", "0", "−1", "−2", "−3"], "site": "3 of 6", "place_angstrom": [7.38, 5.16, 6.05], "bonds_of_the_In_that_was_there_in_r2scan": "O at 2.03, O at 2.09, O at 2.10, O at 2.14, O at 2.36 Å", "the_host_cells_atoms_by_number_of_bonds_in_r2scan": {"Ga": {"4": 9, "5": 6}, "In": {"5": 5, "6": 10}, "O": {"3": 24, "4": 36}, "Zn": {"4": 10, "5": 5}}, "structure_before_relaxing_made_from_the_r2scan_host": {"lattice_angstrom": [[11.193, -0.262, -0.136], [-0.263, 10.803, -0.078], [-0.131, -0.079, 10.673]], "positions_angstrom": {"Ga1": [0.13, 7.38, 0.63], "Ga2": [2.57, 9.74, 6.59], "Ga3": [3.86, 1.04, 4.49], "Ga4": [5.54, 6.13, 0.78], "Ga5": [6.96, 1.76, 7.5], "Ga6": [9.32, 9.32, 11.38], "Ga7": [7.17, 3.53, 2.09], "Ga8": [4.3, 9.15, 3.38], "Ga9": [9.48, 0.46, 6.67], "Ga10": [1.56, 3.1, 3.45], "Ga11": [9.74, 8.74, 3.86], "Ga12": [3.21, 8.13, 0.65], "Ga13": [6.94, 7.1, 3.56], "Ga14": [5.36, 2.3, 10.32], "Ga15": [8.97, 8.47, 6.85], "In16": [2.09, 1.77, 6.79], "In17": [7.76, 2.2, 4.61], "In18": [4.68, 3.79, 7.03], "In19": [1.55, 6.71, 3.29], "In20": [4.29, 6.9, 5.77], "In21": [10.52, 3.91, 1.05], "In22": [4.56, 4.21, 3.6], "In23": [0.8, 10.43, 9.0], "In24": [10.08, 5.67, 8.34], "In25": [3.47, 1.12, 1.37], "In26": [1.71, 4.87, 6.41], "In27": [4.36, 10.01, 8.98], "In28": [6.05, 9.75, 5.97], "In29": [10.47, 2.58, 8.89], "O30": [6.67, 5.79, 10.16], "O31": [5.87, 8.57, 9.52], "O32": [6.16, 5.68, 4.44], "O33": [0.9, 1.2, 2.87], "O34": [2.98, 0.22, 8.07], "O35": [9.38, 7.53, 10.98], "O36": [10.04, 7.03, 6.79], "O37": [8.85, 4.21, 4.88], "O38": [2.71, 8.86, 9.72], "O39": [5.22, -0.16, 4.45], "O40": [5.42, 5.82, 7.2], "O41": [2.51, 4.77, 2.8], "O42": [8.6, 4.72, 1.95], "O43": [3.66, 4.84, 5.39], "O44": [9.15, 9.92, 8.02], "O45": [8.77, 7.16, 3.83], "O46": [5.62, 4.69, 1.85], "O47": [3.22, 7.77, 4.12], "O48": [0.42, 6.83, 9.6], "O49": [-0.2, 3.56, 3.12], "O50": [3.35, 2.34, 3.22], "O51": [8.77, 1.85, 7.92], "O52": [-0.13, 6.12, 1.99], "O53": [9.45, 4.27, 9.84], "O54": [0.45, 5.91, 4.91], "O55": [8.03, 5.49, 7.95], "O56": [7.86, 10.2, 0.2], "O57": [9.86, 1.55, 5.19], "O58": [4.2, 8.91, 6.79], "O59": [9.37, 9.59, 5.44], "O60": [5.9, 2.95, 8.68], "O61": [3.92, 3.08, 0.32], "O62": [7.15, 2.77, 0.35], "O63": [11.04, 4.04, 7.35], "O64": [5.83, 8.32, 4.36], "O65": [7.58, 0.6, 5.98], "O66": [0.3, 1.29, 7.91], "O67": [6.65, 3.17, 6.26], "O68": [9.58, 9.92, 2.47], "O69": [3.78, 6.37, 0.36], "O70": [10.19, 1.86, 0.18], "O71": [6.25, 0.13, 8.1], "O72": [2.97, 10.47, 2.74], "O73": [1.63, 8.0, 1.54], "O74": [8.46, 1.89, 2.61], "O75": [1.28, 3.08, 5.32], "O76": [-0.26, 9.97, 10.75], "O77": [1.03, 9.05, 7.35], "O78": [1.89, 1.07, 10.51], "O79": [2.33, 6.77, 6.89], "O80": [4.07, 2.02, 6.03], "O81": [2.71, 3.54, 7.93], "O82": [0.37, 8.59, 4.12], "O83": [4.63, 8.82, 1.57], "O84": [7.16, 8.22, 7.02], "O85": [6.14, 2.79, 3.45], "O86": [6.78, 7.31, 1.72], "O87": [5.08, 0.62, 0.07], "O88": [1.14, 3.99, 0.0], "O89": [2.34, 0.1, 5.33], "Zn90": [9.83, 5.36, 3.58], "Zn91": [2.28, 2.82, 9.67], "Zn92": [7.39, 9.79, 8.87], "Zn93": [10.49, 3.36, 5.53], "Zn94": [0.44, 1.03, 1.0], "Zn95": [2.74, 4.76, 0.84], "Zn96": [8.29, 6.26, 0.84], "Zn97": [6.44, 6.92, 8.48], "Zn98": [6.34, 9.05, 0.74], "Zn99": [7.48, 4.16, 9.4], "Zn100": [1.2, 10.24, 3.52], "Zn101": [8.39, 1.27, 0.77], "Zn102": [10.22, 1.29, 3.25], "Zn103": [0.48, 7.66, 5.94], "Zn104": [1.86, 7.53, 8.55], "Pd105": [7.38, 5.16, 6.05]}}, "gap_in_hse06_ev": 2.7, "gap_in_r2scan_ev": 1.5, "levels": [{"charges": "+1/0", "above_valence_edge_in_hse06_ev": 1.04, "below_conduction_edge_in_hse06_ev": 1.66, "above_valence_edge_in_r2scan_ev": 0.46}, {"charges": "0/−1", "above_valence_edge_in_hse06_ev": 2.25, "below_conduction_edge_in_hse06_ev": 0.45, "above_valence_edge_in_r2scan_ev": 1.6}, {"charges": "−1/−2", "above_valence_edge_in_hse06_ev": 3.77, "below_conduction_edge_in_hse06_ev": -1.07, "above_valence_edge_in_r2scan_ev": 2.95, "notes_on_hse06": ["Here it lies above the conduction edge, so charge −2 is at best metastable."]}, {"charges": "−2/−3", "above_valence_edge_in_hse06_ev": 4.18, "below_conduction_edge_in_hse06_ev": -1.48, "above_valence_edge_in_r2scan_ev": 2.98, "notes_on_hse06": ["Here it lies above the conduction edge, so charge −3 is at best metastable."]}], "vertical_levels": [{"from_charge": "+1", "to_charge": "0", "above_valence_edge_in_hse06_ev": 2.26, "below_conduction_edge_in_hse06_ev": 0.44}, {"from_charge": "0", "to_charge": "+1", "above_valence_edge_in_hse06_ev": -0.03, "below_conduction_edge_in_hse06_ev": 2.73, "notes_on_hse06": ["Here it lies within the valence band."]}, {"from_charge": "0", "to_charge": "−1", "above_valence_edge_in_hse06_ev": 3.39, "below_conduction_edge_in_hse06_ev": -0.69, "notes_on_hse06": ["Here it lies within the conduction band."]}, {"from_charge": "−1", "to_charge": "0", "above_valence_edge_in_hse06_ev": 1.15, "below_conduction_edge_in_hse06_ev": 1.55}, {"from_charge": "−2", "to_charge": "−1", "above_valence_edge_in_hse06_ev": 2.1, "below_conduction_edge_in_hse06_ev": 0.6}, {"from_charge": "−3", "to_charge": "−2", "above_valence_edge_in_hse06_ev": 2.58, "below_conduction_edge_in_hse06_ev": 0.12}], "u_by_charge_in_hse06_ev": {"0": 1.21, "−1": 1.52, "−2": 0.41}, "states_in_hse06": [{"charge": "+1", "unpaired_electrons": 0, "carriers": "on or beside the defect", "lowest_of_the_charges_tried_at_fermi_levels": "below 1.04 eV", "formation_energy_in_r2scan_ev": 3.23, "correction_included_in_hse06_ev": 0.16, "bonds_of_the_added_Pd": "O at 1.90, O at 1.92, O at 2.00, O at 2.00, O at 2.03 Å", "other_minima": [{"uncorrected_energy_over_this_in_hse06_ev": 0.26, "unpaired_electrons": 2}], "unpaired_electrons_tried_in_either_method": [0, 2, 4], "starts": {"HSE06": 2, "r²SCAN": 20}, "largest_force_ev_per_angstrom": 0.04, "relaxed_positions_of_atoms_that_moved_over_0.15_angstrom": {"Ga9": [9.32, 0.47, 6.59], "O32": [6.36, 5.44, 4.33], "O40": [5.69, 5.77, 7.04], "O54": [0.56, 6.01, 5.04], "O55": [8.13, 5.03, 7.79], "O59": [9.13, 9.6, 5.37], "O64": [5.76, 8.13, 4.46], "O65": [7.43, 0.73, 5.94], "O66": [0.45, 1.35, 8.04], "O67": [6.65, 3.34, 6.15], "O79": [2.71, 6.53, 7.2], "Zn103": [0.33, 7.76, 5.9]}}, {"charge": "0", "unpaired_electrons": 1, "carriers": "on or beside the defect", "lowest_of_the_charges_tried_at_fermi_levels": "above 1.04 eV and below 2.25 eV", "formation_energy_in_r2scan_ev": 3.69, "bonds_of_the_added_Pd": "O at 1.96, O at 2.01, O at 2.05, O at 2.07, O at 2.15 Å", "atoms_with_most_spin": [{"atom": "Pd105", "spin": 0.66}, {"atom": "O67", "spin": 0.22, "from_the_added_atom_angstrom": 2.1, "bonds": "Ga at 1.91, Pd at 2.15, In at 2.15, In at 2.16 Å"}], "unpaired_electrons_tried_in_either_method": [1, 3], "starts": {"HSE06": 1, "r²SCAN": 12}, "largest_force_ev_per_angstrom": 0.052, "relaxed_positions_of_atoms_that_moved_over_0.15_angstrom": {"Ga9": [9.31, 0.45, 6.57], "O32": [6.3, 5.44, 4.31], "O40": [5.59, 5.85, 7.05], "O55": [8.04, 5.28, 7.85], "O59": [9.23, 9.58, 5.37], "O64": [5.78, 8.15, 4.46], "O66": [0.51, 1.42, 8.1]}}, {"charge": "−1", "unpaired_electrons": 0, "carriers": "on or beside the defect", "lowest_of_the_charges_tried_at_fermi_levels": "above 2.25 eV", "formation_energy_in_r2scan_ev": 5.28, "correction_included_in_hse06_ev": 0.13, "bonds_of_the_added_Pd": "O at 2.00, O at 2.02, O at 2.10, O at 2.12 Å", "other_minima": [{"uncorrected_energy_over_this_in_hse06_ev": 0.51, "unpaired_electrons": 2}], "unpaired_electrons_tried_in_either_method": [0, 2], "starts": {"HSE06": 2, "r²SCAN": 15}, "largest_force_ev_per_angstrom": 0.01, "relaxed_positions_of_atoms_that_moved_over_0.15_angstrom": {"Ga9": [9.35, 0.43, 6.58], "O32": [6.23, 5.49, 4.29], "O37": [8.77, 4.29, 4.99], "O40": [5.53, 5.91, 7.07], "O64": [5.8, 8.2, 4.45], "O66": [0.53, 1.45, 8.11], "O67": [6.54, 2.96, 6.25], "O84": [7.23, 8.37, 7.19], "Pd105": [7.26, 5.36, 6.02]}}, {"charge": "−2", "unpaired_electrons": 1, "carriers": "on or beside the defect", "formation_energy_in_r2scan_ev": 8.24, "correction_included_in_hse06_ev": 0.57, "bonds_of_the_added_Pd": "O at 2.12, O at 2.19, O at 2.35 Å", "atoms_with_most_spin": [{"atom": "Pd105", "spin": 0.79}], "other_minima": [{"uncorrected_energy_over_this_in_hse06_ev": 0.59, "unpaired_electrons": 3, "carriers": "some away from the defect"}], "unpaired_electrons_tried_in_either_method": [1, 3], "starts": {"HSE06": 2, "r²SCAN": 15}, "largest_force_ev_per_angstrom": 0.024, "relaxed_positions_of_atoms_that_moved_over_0.15_angstrom": {"Ga9": [9.32, 0.37, 6.56], "In17": [7.73, 2.37, 4.7], "O32": [5.83, 5.87, 4.35], "O40": [5.13, 5.94, 7.39], "O45": [8.8, 7.12, 3.63], "O59": [9.24, 9.5, 5.34], "O64": [6.01, 8.55, 4.19], "O66": [0.53, 1.44, 8.14], "Zn99": [7.47, 4.23, 9.27], "Pd105": [7.28, 5.54, 5.96]}}, {"charge": "−3", "unpaired_electrons": 0, "carriers": "on or beside the defect", "formation_energy_in_r2scan_ev": 11.22, "correction_included_in_hse06_ev": 1.13, "bonds_of_the_added_Pd": "O at 2.17, O at 2.27, Ga at 2.44, O at 2.44 Å", "other_minima": [{"uncorrected_energy_over_this_in_hse06_ev": -0.23, "unpaired_electrons": 2, "carriers": "some away from the defect"}, {"uncorrected_energy_over_this_in_hse06_ev": -0.2, "unpaired_electrons": 0, "carriers": "some spread over the cell"}], "unpaired_electrons_tried_in_either_method": [0, 2], "starts": {"HSE06": 3, "r²SCAN": 14}, "largest_force_ev_per_angstrom": 0.012, "relaxed_positions_of_atoms_that_moved_over_0.15_angstrom": {"Ga2": [2.66, 9.86, 6.71], "Ga4": [5.52, 5.93, 1.16], "Ga5": [6.96, 1.83, 7.72], "Ga7": [7.25, 3.32, 2.04], "Ga9": [9.33, 0.46, 6.57], "Ga12": [3.28, 7.99, 0.63], "Ga13": [6.86, 6.82, 3.75], "Ga14": [5.34, 2.61, 10.56], "In16": [2.3, 1.88, 6.75], "In17": [7.74, 2.4, 4.77], "In18": [4.86, 3.93, 6.94], "In22": [4.47, 4.13, 3.5], "In23": [0.48, 10.5, 8.92], "In27": [4.39, 10.15, 9.15], "O30": [6.55, 5.84, 10.34], "O32": [5.24, 5.97, 3.04], "O34": [3.15, 0.36, 8.09], "O36": [10.2, 7.14, 6.84], "O38": [2.86, 8.78, 9.74], "O40": [5.49, 6.02, 7.05], "O41": [2.41, 4.65, 2.72], "O44": [9.52, 10.03, 7.92], "O46": [5.58, 4.04, 1.33], "O47": [3.08, 7.86, 4.15], "O55": [7.99, 5.71, 8.11], "O60": [5.86, 3.1, 8.82], "O61": [3.63, 2.97, 0.18], "O62": [7.33, 2.57, 0.28], "O64": [5.76, 8.17, 4.54], "O66": [0.67, 1.64, 8.16], "O67": [6.72, 3.11, 6.45], "O69": [3.79, 6.22, 0.46], "O74": [8.37, 1.78, 2.7], "O77": [1.1, 9.18, 7.4], "O78": [1.82, 0.84, 10.55], "O80": [4.17, 2.14, 5.85], "O81": [2.86, 3.65, 7.85], "O84": [7.31, 8.54, 7.27], "O85": [6.18, 2.95, 3.55], "O86": [6.93, 7.34, 1.85], "O87": [5.12, 0.78, 0.17], "O88": [1.02, 3.91, -0.13], "Zn91": [2.12, 2.61, 9.52], "Zn94": [0.41, 0.89, 1.05], "Zn95": [2.66, 4.64, 0.72], "Zn98": [6.38, 8.81, 0.74], "Zn99": [7.42, 4.32, 9.41], "Zn101": [8.44, 1.11, 0.79], "Pd105": [7.3, 5.52, 5.78]}}]}